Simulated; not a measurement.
{"material": "Hf0.5Zr0.5O2 with Ti on 6.25% of the cation sites, as a (001) film at -1% biaxial strain", "series": ["Hf0.5Zr0.5O2 with 2 X on cation sites, in a cell of 32 formula units, as a (001) film at -1% strain: the element X changes", "Hf0.5Zr0.5O2 with 2 Ti on cation sites, in a cell of 32 formula units, as a (001) film: the strain changes", "Fluorite oxides with 2 Ti on cation sites, in a cell of 32 formula units, as a (001) film at -1% strain: the host changes"], "method": "Plane-wave PAW DFT in our DFT code, with static nuclei, in a neutral periodic cell of 32 formula units, Hf15Zr15Ti2O64. Structures were searched with the learned potential PET-MAD, which also proposed the steps, and relaxed on r²SCAN+rVV10's forces at the k-point (¼, ¼, ¼). Values in r²SCAN, PBEsol and LDA are each relaxed again in that functional, on its own lattice, and HSE06's are single points on the r²SCAN+rVV10 structures. Energies, gaps and charges are taken on four k-points that include Γ, after a search for lower electronic states, which also tries spin in the main method, and in the others if the gap is narrow. A gap is between the last filled and the first empty level there, a defect's included. The smooth cutoff is centred at 570 eV, or 510 eV in HSE06. The film is a bulk cell with no surfaces, whose plane is held at this strain from the same composition's stress-free polar phase (positive is tensile). It can stretch and shear out of that plane. The polar phase's long axis is a, its polar and spacer layers alternate along b, and its polar axis is c. Space groups are those of the pure oxides. The starting state was tested for a plateau by relaxing its atoms further, towards 0.001 eV/Å, and then its cell if they moved, and any fall of over 0.5 meV per formula unit was kept. The reversed states and any minimum on a route weren't tested so. The cations are in one fixed quasi-random arrangement. Coordinations are Hoppe's effective ones, with their weighted bond lengths. The dopants' and vacancies' sites aren't searched again in the reversed state, so it can differ in energy. Uniform reversal is a climbing elastic band on which the rows of anions along c are held in step, as is the ions' net shift along a and b. The atoms are otherwise free. A barrier is its top over the starting state. That top wasn't tested for a second unstable direction, so a lower way may lie beside it. The polarisation is half the charge that a reversal moves along c, by Berry phases. Those phases, and the images' and the reversed state's energies, are at (¼, ¼, ¼). The steepest slope is the field along c at which the band's own path would run downhill throughout. Nothing is relaxed in a field, so it only estimates the intrinsic coercive field. Real films switch by nuclei and moving walls, at lower fields. The free path holds no atoms, and its barrier depends on the cell's size. It was searched with PET-MAD, on which its way between the saddles rests. The other methods have only the saddle that is highest in the main one.", "known_errors": ["The checks against measurements give mean differences, for r²SCAN+rVV10 unless another method is named. Our marks were set beforehand. A value's is in brackets, and changes between compositions or stresses have to be within 50% of their size, with 80% going the right way.", "The polarisation by the tetragonal route, against spontaneous ones inferred from Y-doped HfO2 films: 12% off on 3 values (mark 20%). This met our marks.", "That polarisation, against √3 times the remanent one of (111) HfO2 films with Ce, Y or Zr: 2.1 times as large on 5 values (mark 20%); the changes are 46% off; 2 of 2 go the right way. This missed our marks. A remanent value counts only the part of a film that is polar and switches.", "The steepest slope of a uniform reversal's energy against its polarisation, on the route where it's least, against the coercive fields along c of (111) HfO2 films with Ce, Y or Zr: 7.7 times as large on 5 values (mark 50%). This missed our marks. Films switch by nuclei and moving walls.", "Barriers have no measured values. Other dopants weren't checked, nor the effects of vacancies or strain.", "VASP's r²SCAN+rVV10 differs by 4% on 22 barriers (of 74 meV per formula unit on average).", "In undoped crystals, on 24 barriers (of 106 meV per formula unit on average), the differences from the RPA are 5% for r²SCAN+rVV10, 7% for r²SCAN, 5% for PBEsol, 9% for LDA and 12% for HSE06.", "The free path is searched twice, the second time harder, and the lower sound one is kept. ", "Our DFT code warns that the Berry phases' mesh is coarse, but 2×2×4 k-points changed 15 polarisations by 0.3% at most.", "Another quasi-random arrangement of the dopants changed 48 uniform barriers by 11% on average, and 37 meV per formula unit at most."], "doubts": ["Some of these results are doubtful; see the notes after them."], "starting_state": {"r²SCAN+rVV10": {"a_b_c_A": [5.19, 4.968, 5.08], "angles_deg": [90.1, 90.0, 90.0], "volume_per_cation_site_A3": 32.75, "by_element": {"Ti": {"coordination": 6.2, "bond_A": 2.022, "bader_charge_e": 2.36}, "Hf": {"coordination": 6.8, "bond_A": 2.123, "bader_charge_e": 2.73}, "Zr": {"coordination": 6.8, "bond_A": 2.135, "bader_charge_e": 2.69}, "O": {"coordination": 3.4, "bond_A": 2.119, "bader_charge_e": -1.34}}, "mean_anion_shifts_from_fluorite_A": {"tetragonal_along_a": 0.351, "polar_along_c": 0.295, "antipolar_along_c": 0.292}, "mean_stress_in_the_plane_GPa": -4.7}, "gap_eV": {"r²SCAN+rVV10": 3.42, "HSE06": 4.71}}, "uniform_reversal": {"by the tetragonal structure": {"motion": "The threefold oxygens go back through their fluorite sites, and the same layers end polar.", "barrier_meV_per_formula_unit": {"r²SCAN+rVV10": 67.1, "r²SCAN": 77.9, "PBEsol": 80.9, "LDA": 58.7, "HSE06": 60.6}, "polarisation_uC_per_cm2": {"r²SCAN+rVV10": 57.7, "r²SCAN": 55.3, "PBEsol": 58.3, "LDA": 60.4}, "steepest_slope_as_a_field_there_and_back_MV_per_cm": {"r²SCAN+rVV10": [12.0, 17.0], "r²SCAN": [12.3, 22.6], "PBEsol": [13.4, 23.8], "LDA": [13.0, 14.8]}, "reversed_state's_energy_meV_per_formula_unit": {"r²SCAN+rVV10": 2.6, "r²SCAN": 2.6, "PBEsol": 2.2, "LDA": 2.4}, "r²SCAN+rVV10": {"tetragonal_minimum": "yes", "anions'_mean_travel_against_the_cations_A": 0.589, "effective_charge_of_an_anion_over_that_travel_e": -2.0, "images": {"charge_switched_uC_per_cm2": [0.0, 7.8, 15.8, 24.7, 35.1, 45.1, 57.1, 70.9, 84.8, 92.7, 100.3, 107.7, 115.3], "energy_meV_per_formula_unit": [0.0, 8.5, 27.4, 45.5, 52.5, 48.6, 44.0, 54.8, 67.1, 60.2, 39.7, 14.5, 2.6], "largest_force_left_eV_per_A": 0.03}}, "top": {"r²SCAN+rVV10": {"a_b_c_A": [5.19, 4.968, 5.097], "angles_deg": [90.3, 90.1, 90.0], "volume_per_cation_site_A3": 32.86, "by_element": {"Ti": {"coordination": 4.6, "bond_A": 1.927, "bader_charge_e": 2.34}, "Hf": {"coordination": 6.3, "bond_A": 2.11, "bader_charge_e": 2.73}, "Zr": {"coordination": 6.5, "bond_A": 2.128, "bader_charge_e": 2.69}, "O": {"coordination": 3.1, "bond_A": 2.105, "bader_charge_e": -1.34}}, "mean_anion_shifts_from_fluorite_A": {"tetragonal_along_a": 0.307, "polar_along_c": -0.131, "antipolar_along_c": -0.085}, "mean_stress_in_the_plane_GPa": -6.1}, "gap_eV": {"r²SCAN+rVV10": 3.61, "HSE06": 4.89}}}, "with the layers changing roles": {"motion": "The spacer layers turn polar as the polar ones turn into spacers. Halfway is the Pbcn structure, or the tetragonal one where the antipolar shift vanishes.", "barrier_meV_per_formula_unit": {"r²SCAN+rVV10": 64.2, "r²SCAN": 60.9, "PBEsol": 61.0, "LDA": 59.7, "HSE06": 59.1}, "polarisation_uC_per_cm2": {"r²SCAN+rVV10": 57.6, "r²SCAN": 55.1, "PBEsol": 58.2, "LDA": 60.3}, "steepest_slope_as_a_field_there_and_back_MV_per_cm": {"r²SCAN+rVV10": [14.8, 14.9], "r²SCAN": [14.0, 14.0], "PBEsol": [14.8, 14.7], "LDA": [14.7, 14.8]}, "reversed_state's_energy_meV_per_formula_unit": {"r²SCAN+rVV10": 0.1, "r²SCAN": 0.1, "PBEsol": 0.0, "LDA": 0.0}, "antipolar_shift_near_halfway_A": {"r²SCAN+rVV10": 0.01, "r²SCAN": 0.02, "PBEsol": 0.01, "LDA": 0.01}, "r²SCAN+rVV10": {"anions'_mean_travel_against_the_cations_A": 0.588, "effective_charge_of_an_anion_over_that_travel_e": -2.0, "images": {"charge_switched_uC_per_cm2": [0.0, 8.4, 16.7, 25.5, 34.9, 45.4, 56.6, 68.7, 80.0, 88.8, 98.0, 106.9, 115.2], "energy_meV_per_formula_unit": [0.0, 10.9, 35.2, 56.2, 63.4, 59.2, 55.7, 59.1, 64.2, 58.5, 37.2, 11.1, 0.1], "largest_force_left_eV_per_A": 0.03}}, "top": {"r²SCAN+rVV10": {"a_b_c_A": [5.19, 4.968, 5.089], "angles_deg": [90.3, 89.6, 90.0], "volume_per_cation_site_A3": 32.8, "by_element": {"Ti": {"coordination": 5.2, "bond_A": 1.966, "bader_charge_e": 2.36}, "Hf": {"coordination": 6.3, "bond_A": 2.112, "bader_charge_e": 2.73}, "Zr": {"coordination": 6.5, "bond_A": 2.131, "bader_charge_e": 2.69}, "O": {"coordination": 3.1, "bond_A": 2.109, "bader_charge_e": -1.35}}, "mean_anion_shifts_from_fluorite_A": {"tetragonal_along_a": 0.298, "polar_along_c": -0.106, "antipolar_along_c": 0.081}, "mean_stress_in_the_plane_GPa": -5.7}, "gap_eV": {"r²SCAN+rVV10": 3.54, "HSE06": 4.83}}}, "across the cation planes": {"motion": "The threefold oxygens go on through a plane of cations, by the Pbcm structure. That moves charge the opposite way to the other two routes.", "barrier_meV_per_formula_unit": {"r²SCAN+rVV10": 131.6, "r²SCAN": 143.1, "PBEsol": 133.6, "LDA": 130.7, "HSE06": 158.1}, "polarisation_uC_per_cm2": {"r²SCAN+rVV10": 66.7, "r²SCAN": 68.3, "PBEsol": 66.4, "LDA": 66.5}, "steepest_slope_as_a_field_there_and_back_MV_per_cm": {"r²SCAN+rVV10": [15.0, 15.1], "r²SCAN": [15.7, 15.8], "PBEsol": [15.9, 15.9], "LDA": [17.2, 17.3]}, "reversed_state's_energy_meV_per_formula_unit": {"r²SCAN+rVV10": 0.4, "r²SCAN": 0.4, "PBEsol": 0.2, "LDA": 0.2}, "r²SCAN+rVV10": {"anions'_mean_travel_against_the_cations_A": 0.682, "effective_charge_of_an_anion_over_that_travel_e": -2.0, "images": {"charge_switched_uC_per_cm2": [0.0, 8.7, 19.6, 32.9, 48.8, 66.8, 84.8, 100.6, 113.9, 124.7, 133.4], "energy_meV_per_formula_unit": [0.0, 9.6, 38.3, 78.6, 116.2, 131.5, 116.1, 78.6, 38.1, 9.7, 0.4], "largest_force_left_eV_per_A": 0.04}}, "top": {"r²SCAN+rVV10": {"a_b_c_A": [5.19, 4.968, 5.0], "angles_deg": [90.2, 90.0, 90.0], "volume_per_cation_site_A3": 32.24, "by_element": {"Ti": {"coordination": 5.5, "bond_A": 1.973, "bader_charge_e": 2.34}, "Hf": {"coordination": 6.2, "bond_A": 2.109, "bader_charge_e": 2.72}, "Zr": {"coordination": 6.2, "bond_A": 2.124, "bader_charge_e": 2.68}, "O": {"coordination": 3.1, "bond_A": 2.092, "bader_charge_e": -1.34}}, "mean_anion_shifts_from_fluorite_A": {"tetragonal_along_a": 0.37, "polar_along_c": 0.626, "antipolar_along_c": 0.626}, "mean_stress_in_the_plane_GPa": -2.8}, "gap_eV": {"r²SCAN+rVV10": 3.53, "HSE06": 4.79}}}}, "easiest_uniform_route": {"r²SCAN+rVV10": "with the layers changing roles", "r²SCAN": "with the layers changing roles", "PBEsol": "with the layers changing roles", "LDA": "by the tetragonal structure or with the layers changing roles (within 2 meV)", "HSE06": "with the layers changing roles or by the tetragonal structure (within 2 meV)"}, "lowest_free_path_found": {"search": "PET-MAD relaxed 14 paths, towards 3 reversed states. The one that was kept, by its r²SCAN+rVV10 top, began as the route across the cation planes, taken by single rows of oxygen. It has 6 high summits in PET-MAD, of which r²SCAN+rVV10 refined 1.", "barrier_meV_per_formula_unit": {"r²SCAN+rVV10": 33.4, "r²SCAN": 34.5, "PBEsol": 30.3, "LDA": 32.6, "HSE06": 36.9}, "PET-MAD": {"deepest_well_on_the_way_under_both_polar_states_meV_per_formula_unit": 49}, "r²SCAN+rVV10": {"barrier_eV_per_cell": 1.07, "barrier_over_the_lowest_uniform_one": 0.52, "rows_of_oxygen_at_the_top": {"under a fifth of the way": 0, "on their way": 4, "over four fifths of the way": 4}}, "top": {"r²SCAN+rVV10": {"a_b_c_A": [5.19, 4.968, 5.09], "angles_deg": [92.5, 90.1, 90.0], "volume_per_cation_site_A3": 32.79, "by_element": {"Ti": {"coordination": 6.3, "bond_A": 2.03, "bader_charge_e": 2.35}, "Hf": {"coordination": 6.7, "bond_A": 2.122, "bader_charge_e": 2.72}, "Zr": {"coordination": 6.6, "bond_A": 2.131, "bader_charge_e": 2.68}, "O": {"coordination": 3.3, "bond_A": 2.115, "bader_charge_e": -1.34}}, "mean_anion_shifts_from_fluorite_A": {"tetragonal_along_a": 0.305, "polar_along_c": 0.854, "antipolar_along_c": 0.854}, "mean_stress_in_the_plane_GPa": -3.9}, "gap_eV": {"r²SCAN+rVV10": 3.44, "HSE06": 4.74}}}, "changes": {"from": "Hf0.5Zr0.5O2 with Ti on 6.25% of the cation sites, as a (001) film at 0% biaxial strain", "the barrier to uniform reversal by the tetragonal structure, in meV per formula unit": {"r²SCAN+rVV10": 6.4, "r²SCAN": 21.8, "PBEsol": 22.4, "LDA": -1.7, "HSE06": 5.4, "methods_agree_on_the_sign": "too close to tell"}, "the barrier to uniform reversal with the layers changing roles, in meV per formula unit": {"r²SCAN+rVV10": 6.8, "PBEsol": 5.4, "LDA": 1.3, "HSE06": 6.8, "methods_agree_on_the_sign": "too close to tell among these, but there is no value in r²SCAN", "note": "The other case's record lists a doubt on this."}, "the barrier to uniform reversal across the cation planes, in meV per formula unit": {"r²SCAN+rVV10": -6.4, "r²SCAN": -9.3, "PBEsol": -7.0, "LDA": -5.4, "HSE06": -10.9, "methods_agree_on_the_sign": "yes"}, "the barrier on the lowest free path found, in meV per formula unit": {"r²SCAN+rVV10": -0.1, "r²SCAN": -0.7, "PBEsol": 0.2, "LDA": 0.7, "HSE06": -0.6, "methods_agree_on_the_sign": "too close to tell"}, "the polarisation that reverses by the tetragonal structure, in μC/cm²": {"r²SCAN+rVV10": 4.2, "r²SCAN": 4.8, "PBEsol": 4.0, "LDA": 3.1, "methods_agree_on_the_sign": "yes"}, "the polarisation that reverses across the cation planes, in μC/cm²": {"r²SCAN+rVV10": -1.7, "r²SCAN": -2.4, "PBEsol": -1.5, "LDA": -0.5, "methods_agree_on_the_sign": "yes"}}, "r²SCAN+rVV10_structure_at_the_top_with_the_layers_changing_roles": {"cell_A": [[10.381, 0.0, 0.0], [0.0, 9.937, 0.0], [0.069, -0.056, 10.177]], "fractional_positions": {"Ti": "0.0119 0.9969 0.0270; 0.2355 0.5013 0.2809", "Hf": "0.0070 0.9973 0.5281; 0.9929 0.2517 0.7785; 0.0070 0.4967 0.5274; 0.9924 0.7520 0.2746; 0.2565 0.2528 0.5244; 0.2548 0.7506 0.5242; 0.4972 0.2540 0.2788; 0.4924 0.2539 0.7758; 0.5046 0.5015 0.0268; 0.5061 0.4938 0.5262; 0.4966 0.7504 0.2750; 0.7438 0.0033 0.7748; 0.7504 0.2536 0.0225; 0.7580 0.2530 0.5266; 0.7531 0.7555 0.0265", "Zr": "0.9950 0.2477 0.2713; 0.0075 0.4959 0.0272; 0.9948 0.7576 0.7811; 0.2412 0.9983 0.2758; 0.2444 0.9986 0.7766; 0.2574 0.2606 0.0329; 0.2441 0.4976 0.7750; 0.2564 0.7523 0.0271; 0.5040 0.9996 0.0264; 0.5031 0.9978 0.5234; 0.4953 0.7520 0.7733; 0.7465 0.9962 0.2744; 0.7471 0.4976 0.2739; 0.7462 0.5017 0.7755; 0.7565 0.7549 0.5278", "O": "0.1572 0.1154 0.1326; 0.0935 0.1172 0.3866; 0.1575 0.1132 0.6331; 0.0803 0.1059 0.8871; 0.1036 0.3689 0.1493; 0.1543 0.3735 0.3950; 0.1036 0.3645 0.6465; 0.1453 0.3643 0.8969; 0.1630 0.6141 0.1434; 0.0879 0.6111 0.3806; 0.1576 0.6111 0.6307; 0.0938 0.6156 0.8870; 0.0974 0.8726 0.1445; 0.1449 0.8657 0.3973; 0.1044 0.8658 0.6470; 0.1481 0.8674 0.8990; 0.4093 0.1477 0.1319; 0.3450 0.1286 0.3864; 0.4064 0.1361 0.6349; 0.3375 0.1395 0.8843; 0.3471 0.4008 0.1552; 0.4001 0.3738 0.4039; 0.3543 0.3810 0.6480; 0.3966 0.3834 0.8999; 0.4149 0.6500 0.1258; 0.3333 0.6236 0.3773; 0.4055 0.6343 0.6318; 0.3428 0.6342 0.8851; 0.3521 0.8902 0.1467; 0.3949 0.8712 0.4000; 0.3521 0.8803 0.6467; 0.3980 0.8830 0.8967; 0.6598 0.1146 0.1321; 0.5923 0.1132 0.3813; 0.6572 0.1158 0.6316; 0.5891 0.1172 0.8826; 0.6003 0.3698 0.1484; 0.6500 0.3670 0.3991; 0.6045 0.3688 0.6497; 0.6453 0.3723 0.8995; 0.6592 0.6141 0.1323; 0.5874 0.6102 0.3813; 0.6553 0.6163 0.6332; 0.5931 0.6176 0.8845; 0.6022 0.8692 0.1489; 0.6464 0.8665 0.3977; 0.6040 0.8716 0.6490; 0.6499 0.8730 0.8994; 0.9130 0.1197 0.1272; 0.8428 0.1365 0.3836; 0.9077 0.1352 0.6350; 0.8335 0.1501 0.8747; 0.8531 0.3705 0.1489; 0.9011 0.3820 0.3972; 0.8551 0.3821 0.6478; 0.8964 0.3895 0.8970; 0.9066 0.6282 0.1362; 0.8398 0.6389 0.3825; 0.9080 0.6358 0.6351; 0.8419 0.6464 0.8817; 0.8520 0.8717 0.1524; 0.8981 0.8842 0.3985; 0.8553 0.8839 0.6508; 0.9025 0.8973 0.9052"}}, "notes_on_the_results": {"doubts": ["In PET-MAD the free path passes through a structure 49 meV per formula unit below both polar states. The barrier that is given counts from the start, and the climb out of that structure is larger."]}, "run_times": ["tighter r²SCAN+rVV10 relaxations of the phases in our DFT code, 7 runs (96 atoms): 80 to 333 s each on 8 vCPUs (AMD EPYC, Intel Xeon).", "one route's r²SCAN+rVV10 relaxations and elastic bands in our DFT code, with starts and steps from PET-MAD, 3 runs (96 atoms): 726 to 1,726 s each on 8 vCPUs (Intel Xeon).", "a search for paths with PET-MAD, and its r²SCAN+rVV10 saddles in our DFT code, 2 runs (96 atoms): 1,244 to 1,347 s each on 16 vCPUs (Intel Xeon).", "r²SCAN+rVV10 single points in our DFT code, with a search for lower electronic states and Bader charges (96 atoms): 4,048 s on 8 vCPUs (Intel Xeon).", "the phases, bands and saddle relaxed again in r²SCAN, in our DFT code, with steps from PET-MAD (96 atoms): 3,373 s on 8 vCPUs (Intel Xeon).", "tighter r²SCAN relaxations of the phases in our DFT code (96 atoms): 373 s on 8 vCPUs (Intel Xeon).", "r²SCAN single points in our DFT code, with a search for lower electronic states (96 atoms): 3,195 s on 8 vCPUs (Intel Xeon).", "the phases, bands and saddle relaxed again in PBEsol, in our DFT code, with steps from PET-MAD (96 atoms): 2,299 s on 8 vCPUs (Intel Xeon).", "tighter PBEsol relaxations of the phases in our DFT code (96 atoms): 346 s on 8 vCPUs (Intel Xeon).", "PBEsol single points in our DFT code, with a search for lower electronic states (96 atoms): 319 s on 8 vCPUs (Intel Xeon).", "the phases, bands and saddle relaxed again in LDA, in our DFT code, with steps from PET-MAD (96 atoms): 2,321 s on 8 vCPUs (Intel Xeon).", "tighter LDA relaxations of the phases in our DFT code (96 atoms): 144 s on 8 vCPUs (AMD EPYC).", "LDA single points in our DFT code, with a search for lower electronic states (96 atoms): 306 s on 8 vCPUs (Intel Xeon).", "HSE06 single points in our DFT code, with a search for lower electronic states (96 atoms): 3,002 s on 16 vCPUs (Intel Xeon).", "r²SCAN+rVV10 single points in our DFT code, with a search for lower electronic states and Berry phases (96 atoms): 1,821 s on 8 vCPUs (Intel Xeon).", "r²SCAN single points in our DFT code, with a search for lower electronic states and Berry phases (96 atoms): 2,986 s on 8 vCPUs (Intel Xeon).", "PBEsol single points in our DFT code, with a search for lower electronic states and Berry phases (96 atoms): 838 s on 8 vCPUs (Intel Xeon).", "LDA single points in our DFT code, with a search for lower electronic states and Berry phases (96 atoms): 581 s on 8 vCPUs (AMD EPYC 9755)."]}